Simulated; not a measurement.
{"formula": "Ru3PdAl4", "space_group": "Pmmm", "property": "orbital make-up of the electronic states", "method": {"name": "r²SCAN, with Löwdin's projections of the states", "program": "our DFT code", "known_error": "In our tests on 61 crystals, our DFT code and VASP agreed within 0.05 eV on a centre and 1 point on a share nine times in ten, but another choice of orbitals often changes a share by 10 to 60% of itself, and typically moves a centre by 0.1 eV, or by 0.3 for an early metal's d and 0.7 for a metal's p."}, "notes": ["Our DFT code projects the states on free atoms' orbitals, made orthogonal by Löwdin's method, and our own script averages over energy, so counts and shares are approximate.", "A shell's centre is the mean energy of the middle 80% of its filled states, over all its element's atoms, and its marks are the means around their 10% and 90% points. Its count includes its share of the bonds, so a formally empty shell has one too.", "Energies are from the Fermi level, and states are counted down to −12 eV, or −17 for Al 3p. A shell may have gaps between its marks, so its centre is a mean and needn't be a level. Weight in a distant band can pull a mark far out, and the centre too.", "Densities of states are of both spins, and are converged to about 5%, except beside narrow peaks and in dips. Those at the Fermi level are averaged over about 0.1 eV, so beside a steep edge they take in its tail.", "The rest of the states lies in shells that aren't named, such as most elements' outer s, or in no orbital, as between the atoms. Most metals' empty p shells aren't projected on, so their neighbours' counts and shares take in part of that weight."], "values": {"filled_shells": {"Ru 4d": {"electrons_per_atom": 7.7, "centre_eV": -2.07, "lower_mark_eV": -4.8, "upper_mark_eV": -0.5}, "Pd 4d": {"electrons_per_atom": 9.3, "centre_eV": -3.9, "lower_mark_eV": -5.8, "upper_mark_eV": -1.8}, "Al 3p": {"electrons_per_atom": 2.0, "centre_eV": -3.82, "lower_mark_eV": -7.2, "upper_mark_eV": -1.0}}, "states_at_the_fermi_level_per_eV_per_atom": 0.44, "mean_states_per_eV_per_atom_in_ranges_from_the_fermi_level": {"−1.5 to 0 eV": 0.99, "−0.3 to 0 eV": 0.71, "0 to 0.3 eV": 0.26, "0 to 1.5 eV": 0.2}, "shares_at_the_fermi_level_percent": {"Ru 4d": 75, "Al 3p": 15, "Pd 4d": 3, "the rest": 7}, "states_at_the_fermi_level_per_eV_per_atom_of_its_element": {"Ru 4d": 0.88, "Pd 4d": 0.11, "Al 3p": 0.13}}, "structure": {"cell": {"a": 3.034, "b": 4.195, "c": 8.427}, "sites": [["Ru", "1a", 0, 0, 0], ["Ru", "2r", 0, 0.5, 0.2567], ["Pd", "1c", 0, 0, 0.5], ["Al", "1f", 0.5, 0.5, 0], ["Al", "1h", 0.5, 0.5, 0.5], ["Al", "2s", 0.5, 0, 0.2403]], "relaxed_in": "r²SCAN", "starting_structure": "a calculated one from the Alexandria database"}, "ground_state": {"method": "r²SCAN", "program": "our DFT code", "energy_above_hull_meV_per_atom": 5, "magnetic_order": "none"}, "notes_on_the_results": {"notes": ["Within 1.5 eV of the Fermi level the density of states, per eV and atom and averaged over about 0.1 eV, is highest (1.21) at −1.45 eV. It stays above half of that from −2.78 to −0.08 eV, which reaches beyond those 1.5 eV. Within 1.5 eV of the Fermi level it is lowest (0.13) at +0.90 eV."]}, "run_times": {"this_property": ["Our DFT code, r²SCAN single point with density of states (8 atoms, 540 k-points, 2,816-point k-mesh for the density of states): 19 s on 16 vCPUs (AMD EPYC)."]}}